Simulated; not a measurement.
{"formula": "NaCoGaF6", "space_group": "P-31c", "property": "orbital make-up of the electronic states", "method": {"name": "r²SCAN+U (U = 2.3 eV on Co), with Löwdin's projections of the states", "program": "our DFT code", "known_error": "In our tests on eleven compounds of Cr to Ni, VASP's U, which acts on other orbitals than our DFT code's, gave the d states 1 to 9 points more of the valence edge, in one made the lowest empty state another band's, and moved the d states' centre up by up to 0.4 eV and the anion's p down by up to 0.6 in the five where those were compared, while another choice of orbitals often changes a share by 10 to 60% of itself."}, "notes": ["Our DFT code projects the states on free atoms' orbitals, made orthogonal by Löwdin's method, and our own script averages over energy, so counts and shares are approximate.", "A shell's centre is the mean energy of the middle 80% of its filled states, over all its element's atoms, and its marks are the means around their 10% and 90% points. Its count includes its share of the bonds, so a formally empty shell has one too.", "What a shell has below the lowest energy that is counted, as in the 2s bands of N, O and F, is left out, so its count can be short.", "Energies are from the valence-band top, and states are counted down to −12 eV, or −17 for Ga 4s. A shell may have gaps between its marks, so its centre is a mean and needn't be a level. Weight in a distant band can pull a mark far out, and the centre too.", "The U lowers the filled states of the shell that it acts on and raises the empty ones, so these figures depend on its size.", "The shares of the highest filled and the lowest empty state are means over any states that are degenerate with them. Those within 0.3 eV can differ, since a flatter band nearby can outweigh that state.", "The rest of the states lies in shells that aren't named, such as most elements' outer s, or in no orbital, as between the atoms. Most metals' empty p shells aren't projected on, so their neighbours' counts and shares take in part of that weight.", "The remaining notes are on the crystal's structure and ground state.", "In our tests on five chlorides and bromides, the gap in r²SCAN with a U was up to 1.5 eV too narrow. We have tested no fluoride, whose gap may be several eV too narrow.", "r²SCAN+U can choose the wrong magnetic order, or give one to a crystal that really has none."], "caution": "The crystal's structure or ground state is in some doubt; see the notes after the results.", "values": {"filled_shells": {"Co 3d": {"electrons_per_atom": 7.1, "centre_eV": -2.01, "lower_mark_eV": -5.2, "upper_mark_eV": 0.0}, "Ga 4s": {"electrons_per_atom": 0.4, "centre_eV": -6.87, "lower_mark_eV": -6.9, "upper_mark_eV": -6.4}, "Ga 4p": {"electrons_per_atom": 0.5, "centre_eV": -5.09, "lower_mark_eV": -5.6, "upper_mark_eV": -3.6}, "F 2p": {"electrons_per_atom": 5.6, "centre_eV": -3.69, "lower_mark_eV": -5.5, "upper_mark_eV": -2.4}}, "shares_within_0.3_eV_of_the_valence_band_top_percent": {"Co 3d": 88, "F 2p": 11}, "shares_within_0.3_eV_of_the_conduction_band_bottom_percent": {"Co 3d": 95, "F 2p": 2, "Ga 4s": 1, "the rest": 2}, "shares_of_the_highest_filled_state_percent": {"Co 3d": 85, "F 2p": 15}, "shares_of_the_lowest_empty_state_percent": {"Co 3d": 80, "Ga 4s": 5, "F 2p": 1, "the rest": 14}, "other_spins_edge_below_the_valence_band_top_eV": 0.88, "other_spins_edge_above_the_conduction_band_bottom_eV": 0.45, "top_and_bottom_have_opposite_spins": false}, "structure": {"cell": {"a": 5.223, "c": 9.544}, "sites": [["Na", "2b", 0, 0, 0], ["Co", "2c", "1/3", "2/3", 0.25], ["Ga", "2d", "2/3", "1/3", 0.25], ["F", "12i", 0.0215, 0.3699, 0.6413]], "relaxed_in": "r²SCAN+U (U = 2.3 eV on Co)", "starting_structure": "a calculated one from the Alexandria database"}, "ground_state": {"method": "r²SCAN+U", "program": "our DFT code", "energy_above_hull_meV_per_atom": 4, "magnetic_order": "ferromagnetic", "kind_of_order_is_decided_in_this_method": false}, "notes_on_the_results": {"notes": ["The remaining notes are on the crystal's structure and ground state.", "The magnetic order is undecided, since the lowest states are too close to rank with confidence.", "The electrons with a U may settle in several states, and this is the lowest that a search found in this cell."]}, "run_times": {"this_property": ["Our DFT code, r²SCAN+U single point with density of states (18 atoms, 108 k-points, 864-point k-mesh for the density of states, spin-polarised): 35 s on 16 vCPUs (Intel Xeon)."]}}